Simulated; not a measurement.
{"subject": "A step of wet etching: the Si–N bond of SiF₃–NHSi(OH)₃, attacked in water by HF with H₃O⁺, with 3 further water molecules", "context": "The cluster is a free molecule that stands for one site of silicon nitride, with no lattice to hold it. The etchant is met in acidified HF. Clusters and etchants are crossed systematically, so this needn't be a workable etch, and one step's rate isn't a film's etch rate.", "cluster_smiles": "O[Si](O)(O)[NH:2][Si:1](F)(F)F", "etchant_smiles": "[FH:3].[OH3+]", "numbered_atoms": "1 is the centre, 2 leaves it, and 3 or an atom like it attacks. Protons on N, O, S and halogens are free to move, so the names are of the starting forms.", "total_charge": 1, "method": {"search": "A learned potential (OrbMol-v2), with a correction for the solvent that we fitted to DFT, searched at random for the complexes, intermediates and saddles, with protons passing directly or by way of the other molecules. It kept only paths on which the named etchant breaks the named bond, though a water may bind the centre too, and which leave the cluster's other bonds whole. So an attack by another of the molecules, on another bond or on a capping group may be faster. Most of that search ran on a quicker network that we taught to copy the potential, which then refined the lowest. All structures are closed shells, so no path by way of radicals, or of the solid's own electrons and holes, was searched.", "structures_and_vibrations": "B3LYP-D4 in PySCF, in a C-PCM continuum of water with SMD's radii (but at least 2 Å for metals), then converged the lowest candidates, followed each saddle downhill to both its ends by relaxations in short steps, and gave the vibrations, by differences of its forces. Its basis is def2-SVP on H to F, and def2-TZVP on heavier atoms without the main groups' f functions, with diffuse functions on N, chalcogens and halogens. Every structure, vibration and energy here is from DFT or beyond. ", "energies": "Final energies are single points by PySCF, in the def2-TZVPD basis with density fitting, in SMD's continuum of water at 25 °C, with SMD18's radii for Br and I and at least 2 Å for each metal. Elements past Kr have def2's scalar-relativistic core potentials, and there is no other relativity, no spin–orbit coupling and no counterpoise correction. The second continuum is C-PCM, with 1.2 times the van der Waals radii (1.32 Å for H, and at least 2.4 Å for metals) and no surface tensions. The values in a vacuum are on the same structures. There most ions with two or more negative charges don't bind their last electrons, which only the basis holds in. CCSD(T) is a composite estimate of its basis limit in a vacuum, with ωB97M-V's solvation energy added: Hartree–Fock in quadruple zeta, MP2's correlation extrapolated from triple and quadruple zeta (both by PySCF), and Psi4's DLPNO-CCSD(T) less its local MP2 in triple zeta, with its normal cut-offs, but for a tight one on pairs and looser ones on triples. The bases are jun-cc-pV(n+d)Z for H, B to F and Al to Cl, cc-pwCVnZ for the d block, and aug-cc-pwCVnZ less its highest diffuse shell for the heavier p block, with core potentials from Cu on. The d block's outer cores and the heavier p block's d shells are correlated, and other cores are frozen. On 14 small reactions of ours, the local approximation was 0.014 eV (0.6% of their mean size) from canonical CCSD(T) on average, and at most 0.04 eV (3%), and bound every complex a little too weakly. ωB97M-V was repeated in def2-QZVPPD, as a check of the basis. Psi4 repeated ωB97M-V as a second code, with PCMSolver's IEF-PCM on the same spheres, in the median of five tilings. It began from PySCF's orbitals in a small basis, and took from PySCF SMD's surface tensions and any core potentials' integrals.", "charges_and_bond_orders": "Charges, Wiberg's bond orders (both in intrinsic atomic orbitals) and frontier levels are ωB97M-V's in SMD. Atoms are numbered by their lines in that point's own structure, and angles are in degrees.", "free_energies": "A free energy adds to each method's energy the zero-point and thermal terms of a rigid rotor and harmonic oscillator, with Grimme's free-rotor entropy for soft modes, at 1 mol/L. Each state is the lowest arrangement that was found for it, with no symmetry number or entropy of conformers, so values are for one bond. Changes of conformer and of hydrogen bonds, the moves of protons away from an intermediate's centre or within the reactants' and products' complexes, and a metal's uptake of water are all taken to be fast.", "barriers_and_rates": "The barrier is the largest rise in free energy along the path, from the separate reactants, their complex, or any intermediate that is reached before that rise's top. B3LYP-D4, with estimated thermal terms, judges which minima off the path are so reached. But where such a minimum seemed deep enough to raise the barrier, and its way in lay within about 30 kJ/mol of that top, ωB97M-V at 25 °C settles it for all methods. Every method's barrier is along the path that is lowest by ωB97M-V, which needn't be its own lowest. Rates are Eyring's, with no tunnelling or recrossing. The continuum is that of pure water at 25 °C at every temperature, which is a rough stand-in for a hot or concentrated bath, and its own entropy is counted in the energy. Bringing molecules together costs a gas's entropy here, so a barrier from the separate reactants probably grows too fast with temperature, by roughly 15 kJ/mol in 100 K, and these rates give no reliable activation energy."}, "known_errors": "These calculations missed their check against measurements, in every method. On 31 measured rates of molecules in water, ωB97M-V's barriers are 13 kJ/mol (17%) off on average, which is over a hundredfold in rate. It orders 49 of 53 clearly different pairs of molecules' rates rightly, but its differences are about as far off as the measured ones are large. Against 19 etch rates of Si, Ge and their compounds, each taken as one site's barrier, it's 27 kJ/mol (30%) off, and orders only 16 of 21 clear pairs rightly, so it doesn't predict selectivities. Its 22 activation energies are 30 kJ/mol (51%) too low on average. No molecule tested an oxidation, fluoride's attack on Si, or any bond of Si or Ge but Si–O, and nothing tested HfO₂, ZrO₂, a low-k film or any III–V compound but AlN. For Si–N bonds, ωB97M-V's barriers are 38 kJ/mol (40%) too low on average against six etch rates of silicon nitride, and they wrongly make it faster than silica in dilute HF. In our own tests, three new searches in place of the one, with an earlier and less thorough way of following them up, moved 102 barriers by 4 kJ/mol (6%) on average, 13 of them by over 10, and by at most 26. Converging and vibrating the structures again in a triple-zeta basis on every atom moved 21 smaller cases' barriers by 1.2 kJ/mol (1.4%) on average, and by at most 4. The forces leave out the grid's response. Adding it, on a finer grid, moved 34 structures' free energies by 0.3 kJ/mol on average (0.4% of a typical barrier), and by at most 3.", "separate_reactants": {"about": "The zero of every level is the cluster alone at 1 mol/L, and the etchant together with its waters at 1 mol/L, each in the continuum. That leaves out the coming together of HF and H₃O⁺ from a dilute bath, whose free energy is +21 kJ/mol by ωB97M-V at 1 mol/L, from three waters round each.", "cluster": {"centre": "Si6", "centre's_charge": 2.09, "centre's_neighbours": [{"atoms": "Si6–N5", "group": "NH(Si), which leaves", "length_ang": 1.672, "bond_order": 0.84, "charge": -1.24, "hydrogen_bonds_accepted": 0}, {"atoms": "Si6–F7", "group": "F", "length_ang": 1.592, "bond_order": 0.65, "charge": -0.57, "hydrogen_bonds_accepted": 0, "angle_from_the_leaving_atom": 115}, {"atoms": "Si6–F8", "group": "F", "length_ang": 1.592, "bond_order": 0.65, "charge": -0.57, "hydrogen_bonds_accepted": 0, "angle_from_the_leaving_atom": 114}, {"atoms": "Si6–F9", "group": "F", "length_ang": 1.59, "bond_order": 0.66, "charge": -0.57, "hydrogen_bonds_accepted": 0, "angle_from_the_leaving_atom": 110}], "highest_filled_eV": -10.99, "lowest_empty_eV": 0.519}, "etchant_with_its_waters": {"molecules": "HF + H₃O⁺ + 3 H₂O", "highest_filled_eV": -12.274, "imaginary_modes_counted_as_real_per_cm": ["30i"]}}, "mechanism": "associative: the centre takes a new group, and the bond breaks afterwards", "lowest_path_found": [{"point": "the reactants' complex", "molecules": "Si₂H₄NO₃F₃ + HF + H₃O⁺ + 3 H₂O", "free_energy_at_25_C_kJ_per_mol": {"ωB97M-V": 22.8, "PBE0-D3(BJ)": 18.8, "r²SCAN-D4": 19.8, "LC-ωPBE-D3(BJ)": 23.5, "ωB97M-V in C-PCM": 30.4}, "energy_without_thermal_terms_by_ωB97M-V_kJ_per_mol": -45.2, "centre": "Si6", "centre's_charge": 2.09, "centre's_neighbours": [{"atoms": "Si6–N5", "group": "NH(Si), which leaves", "length_ang": 1.67, "bond_order": 0.85, "charge": -1.24, "hydrogen_bonds_accepted": 0}, {"atoms": "Si6–F7", "group": "F", "length_ang": 1.593, "bond_order": 0.65, "charge": -0.57, "hydrogen_bonds_accepted": 0, "angle_from_the_leaving_atom": 115}, {"atoms": "Si6–F8", "group": "F", "length_ang": 1.59, "bond_order": 0.66, "charge": -0.57, "hydrogen_bonds_accepted": 0, "angle_from_the_leaving_atom": 112}, {"atoms": "Si6–F9", "group": "F", "length_ang": 1.589, "bond_order": 0.65, "charge": -0.57, "hydrogen_bonds_accepted": 0, "angle_from_the_leaving_atom": 111}]}, {"point": "saddle 1", "what": "Between the two ends of its descents, Si6–F10 forms and H19 moves from F10 to O13.", "unstable_mode_per_cm": "219i", "that_mode_mostly_changes": ["Si6–F10", "O13–H19", "F10–H19"], "free_energy_at_25_C_kJ_per_mol": {"ωB97M-V": 35.5, "PBE0-D3(BJ)": 38.7, "r²SCAN-D4": 33.7, "LC-ωPBE-D3(BJ)": 42.5, "ωB97M-V in C-PCM": 44.6}, "energy_without_thermal_terms_by_ωB97M-V_kJ_per_mol": -40.3, "centre": "Si6", "centre's_charge": 2.04, "centre's_neighbours": [{"atoms": "Si6–N5", "group": "NH(Si), which leaves", "length_ang": 1.685, "bond_order": 0.81, "charge": -1.22, "hydrogen_bonds_accepted": 0}, {"atoms": "Si6–F7", "group": "F", "length_ang": 1.594, "bond_order": 0.65, "charge": -0.57, "hydrogen_bonds_accepted": 0, "angle_from_the_leaving_atom": 119}, {"atoms": "Si6–F8", "group": "F", "length_ang": 1.605, "bond_order": 0.63, "charge": -0.57, "hydrogen_bonds_accepted": 1, "angle_from_the_leaving_atom": 121}, {"atoms": "Si6–F9", "group": "F", "length_ang": 1.619, "bond_order": 0.6, "charge": -0.59, "hydrogen_bonds_accepted": 0, "angle_from_the_leaving_atom": 102}, {"atoms": "Si6–F10", "group": "F", "length_ang": 2.322, "bond_order": 0.17, "charge": -0.59, "hydrogen_bonds_accepted": 1, "angle_from_the_leaving_atom": 80}], "other_changing_bonds": [{"atoms": "F10–H19", "length_ang": 1.144, "bond_order": 0.41}, {"atoms": "O13–H19", "length_ang": 1.207, "bond_order": 0.42}]}, {"point": "intermediate 1", "what": "an adduct", "molecules": "Si₂H₄NO₃F₄⁻ + 2 H₃O⁺ + 2 H₂O", "free_energy_at_25_C_kJ_per_mol": {"ωB97M-V": 14.4, "PBE0-D3(BJ)": 19.4, "r²SCAN-D4": 14.6, "LC-ωPBE-D3(BJ)": 21.3, "ωB97M-V in C-PCM": 37.6}, "energy_without_thermal_terms_by_ωB97M-V_kJ_per_mol": -76.3, "centre": "Si6", "centre's_charge": 2.01, "centre's_neighbours": [{"atoms": "Si6–N5", "group": "NH(Si), which leaves", "length_ang": 1.719, "bond_order": 0.76, "charge": -1.22, "hydrogen_bonds_accepted": 0}, {"atoms": "Si6–F7", "group": "F", "length_ang": 1.627, "bond_order": 0.61, "charge": -0.59, "hydrogen_bonds_accepted": 0, "angle_from_the_leaving_atom": 123}, {"atoms": "Si6–F8", "group": "F", "length_ang": 1.651, "bond_order": 0.57, "charge": -0.58, "hydrogen_bonds_accepted": 1, "angle_from_the_leaving_atom": 124}, {"atoms": "Si6–F9", "group": "F", "length_ang": 1.688, "bond_order": 0.51, "charge": -0.63, "hydrogen_bonds_accepted": 0, "angle_from_the_leaving_atom": 92}, {"atoms": "Si6–F10", "group": "F", "length_ang": 1.744, "bond_order": 0.46, "charge": -0.61, "hydrogen_bonds_accepted": 1, "angle_from_the_leaving_atom": 90}]}, {"point": "saddle 2", "what": "Between the two ends of its descents, H22 moves from O11 to N5.", "unstable_mode_per_cm": "929i", "that_mode_mostly_changes": ["N5–H22", "O11–H22"], "free_energy_at_25_C_kJ_per_mol": {"ωB97M-V": 25.8, "PBE0-D3(BJ)": 25.2, "r²SCAN-D4": 17.8, "LC-ωPBE-D3(BJ)": 27.8, "ωB97M-V in C-PCM": 45.6}, "energy_without_thermal_terms_by_ωB97M-V_kJ_per_mol": -50.0, "centre": "Si6", "centre's_charge": 2.04, "centre's_neighbours": [{"atoms": "Si6–N5", "group": "NH(Si), which leaves", "length_ang": 1.794, "bond_order": 0.62, "charge": -1.11, "hydrogen_bonds_accepted": 1}, {"atoms": "Si6–F7", "group": "F", "length_ang": 1.705, "bond_order": 0.5, "charge": -0.61, "hydrogen_bonds_accepted": 1, "angle_from_the_leaving_atom": 89}, {"atoms": "Si6–F8", "group": "F", "length_ang": 1.686, "bond_order": 0.52, "charge": -0.62, "hydrogen_bonds_accepted": 0, "angle_from_the_leaving_atom": 90}, {"atoms": "Si6–F9", "group": "F", "length_ang": 1.627, "bond_order": 0.62, "charge": -0.59, "hydrogen_bonds_accepted": 0, "angle_from_the_leaving_atom": 120}, {"atoms": "Si6–F10", "group": "F", "length_ang": 1.623, "bond_order": 0.62, "charge": -0.59, "hydrogen_bonds_accepted": 0, "angle_from_the_leaving_atom": 121}], "other_changing_bonds": [{"atoms": "N5–H22", "length_ang": 1.329, "bond_order": 0.4}, {"atoms": "O11–H22", "length_ang": 1.208, "bond_order": 0.43}]}, {"point": "intermediate 2", "what": "an adduct", "molecules": "Si₂H₅NO₃F₄ + H₃O⁺ + 3 H₂O", "free_energy_at_25_C_kJ_per_mol": {"ωB97M-V": -20.7, "PBE0-D3(BJ)": -16.9, "r²SCAN-D4": -21.2, "LC-ωPBE-D3(BJ)": -17.5, "ωB97M-V in C-PCM": -16.0}, "energy_without_thermal_terms_by_ωB97M-V_kJ_per_mol": -100.4, "centre": "Si6", "centre's_charge": 2.07, "centre's_neighbours": [{"atoms": "Si6–N5", "group": "NH₂(Si), which leaves", "length_ang": 1.943, "bond_order": 0.46, "charge": -0.98, "hydrogen_bonds_accepted": 0}, {"atoms": "Si6–F7", "group": "F", "length_ang": 1.623, "bond_order": 0.6, "charge": -0.59, "hydrogen_bonds_accepted": 0, "angle_from_the_leaving_atom": 88}, {"atoms": "Si6–F8", "group": "F", "length_ang": 1.655, "bond_order": 0.58, "charge": -0.62, "hydrogen_bonds_accepted": 0, "angle_from_the_leaving_atom": 180}, {"atoms": "Si6–F9", "group": "F", "length_ang": 1.621, "bond_order": 0.61, "charge": -0.59, "hydrogen_bonds_accepted": 0, "angle_from_the_leaving_atom": 88}, {"atoms": "Si6–F10", "group": "F", "length_ang": 1.619, "bond_order": 0.6, "charge": -0.59, "hydrogen_bonds_accepted": 0, "angle_from_the_leaving_atom": 88}]}, {"point": "saddle 3", "what": "Between the two ends of its descents, Si6–O13 forms and H25 moves from O12 to O14.", "unstable_mode_per_cm": "48i", "that_mode_mostly_changes": ["Si6–O13"], "free_energy_at_25_C_kJ_per_mol": {"ωB97M-V": -8.3, "PBE0-D3(BJ)": -2.6, "r²SCAN-D4": -11.0, "LC-ωPBE-D3(BJ)": -5.0, "ωB97M-V in C-PCM": -0.8}, "energy_without_thermal_terms_by_ωB97M-V_kJ_per_mol": -88.5, "centre": "Si6", "centre's_charge": 2.06, "centre's_neighbours": [{"atoms": "Si6–N5", "group": "NH₂(Si), which leaves", "length_ang": 1.947, "bond_order": 0.46, "charge": -0.97, "hydrogen_bonds_accepted": 0}, {"atoms": "Si6–F7", "group": "F", "length_ang": 1.616, "bond_order": 0.61, "charge": -0.59, "hydrogen_bonds_accepted": 0, "angle_from_the_leaving_atom": 90}, {"atoms": "Si6–F8", "group": "F", "length_ang": 1.624, "bond_order": 0.61, "charge": -0.59, "hydrogen_bonds_accepted": 0, "angle_from_the_leaving_atom": 87}, {"atoms": "Si6–F9", "group": "F", "length_ang": 1.632, "bond_order": 0.58, "charge": -0.58, "hydrogen_bonds_accepted": 0, "angle_from_the_leaving_atom": 86}, {"atoms": "Si6–F10", "group": "F", "length_ang": 1.652, "bond_order": 0.58, "charge": -0.61, "hydrogen_bonds_accepted": 0, "angle_from_the_leaving_atom": 174}, {"atoms": "Si6–O13", "group": "OH₂", "length_ang": 3.211, "bond_order": 0, "charge": -0.7, "hydrogen_bonds_accepted": 1, "angle_from_the_leaving_atom": 73}], "other_changing_bonds": [{"atoms": "O12–H25", "length_ang": 1.053, "bond_order": 0.6}, {"atoms": "O14–H25", "length_ang": 1.46, "bond_order": 0.23}]}, {"point": "intermediate 3", "what": "an adduct", "molecules": "Si₂H₇NO₄F₄ + H₃O⁺ + 2 H₂O", "free_energy_at_25_C_kJ_per_mol": {"ωB97M-V": -32.5, "PBE0-D3(BJ)": -21.3, "r²SCAN-D4": -30.7, "LC-ωPBE-D3(BJ)": -28.0, "ωB97M-V in C-PCM": -17.2}, "energy_without_thermal_terms_by_ωB97M-V_kJ_per_mol": -128.9, "centre": "Si6", "centre's_charge": 1.98, "centre's_neighbours": [{"atoms": "Si6–N5", "group": "NH₂(Si), which leaves", "length_ang": 1.969, "bond_order": 0.44, "charge": -0.97, "hydrogen_bonds_accepted": 0}, {"atoms": "Si6–F7", "group": "F", "length_ang": 1.663, "bond_order": 0.55, "charge": -0.63, "hydrogen_bonds_accepted": 0, "angle_from_the_leaving_atom": 90}, {"atoms": "Si6–F8", "group": "F", "length_ang": 1.667, "bond_order": 0.54, "charge": -0.63, "hydrogen_bonds_accepted": 0, "angle_from_the_leaving_atom": 88}, {"atoms": "Si6–F9", "group": "F", "length_ang": 1.66, "bond_order": 0.56, "charge": -0.62, "hydrogen_bonds_accepted": 0, "angle_from_the_leaving_atom": 174}, {"atoms": "Si6–F10", "group": "F", "length_ang": 1.733, "bond_order": 0.46, "charge": -0.58, "hydrogen_bonds_accepted": 1, "angle_from_the_leaving_atom": 87}, {"atoms": "Si6–O14", "group": "OH₂", "length_ang": 1.882, "bond_order": 0.41, "charge": -0.69, "hydrogen_bonds_accepted": 0, "angle_from_the_leaving_atom": 86}]}, {"point": "saddle 4", "what": "Between the two ends of its descents, Si6–N5 breaks and H20 moves from O11 to O14.", "unstable_mode_per_cm": "55i", "that_mode_mostly_changes": ["N5–Si6"], "free_energy_at_25_C_kJ_per_mol": {"ωB97M-V": 6.1, "PBE0-D3(BJ)": 11.6, "r²SCAN-D4": -0.6, "LC-ωPBE-D3(BJ)": 10.9, "ωB97M-V in C-PCM": 13.9}, "energy_without_thermal_terms_by_ωB97M-V_kJ_per_mol": -73.0, "centre": "Si6", "centre's_charge": 2.05, "centre's_neighbours": [{"atoms": "Si6–N5", "group": "NH₂(Si), which leaves", "length_ang": 3.04, "bond_order": 0.05, "charge": -1.04, "hydrogen_bonds_accepted": 0}, {"atoms": "Si6–F7", "group": "F", "length_ang": 1.625, "bond_order": 0.6, "charge": -0.6, "hydrogen_bonds_accepted": 0, "angle_from_the_leaving_atom": 174}, {"atoms": "Si6–F8", "group": "F", "length_ang": 1.671, "bond_order": 0.55, "charge": -0.63, "hydrogen_bonds_accepted": 0, "angle_from_the_leaving_atom": 85}, {"atoms": "Si6–F9", "group": "F", "length_ang": 1.691, "bond_order": 0.51, "charge": -0.61, "hydrogen_bonds_accepted": 1, "angle_from_the_leaving_atom": 82}, {"atoms": "Si6–F10", "group": "F", "length_ang": 1.647, "bond_order": 0.58, "charge": -0.6, "hydrogen_bonds_accepted": 0, "angle_from_the_leaving_atom": 71}, {"atoms": "Si6–O11", "group": "OH", "length_ang": 1.708, "bond_order": 0.61, "charge": -0.82, "hydrogen_bonds_accepted": 1, "angle_from_the_leaving_atom": 78}], "other_changing_bonds": [{"atoms": "O11–H20", "length_ang": 1.375, "bond_order": 0.27}, {"atoms": "O14–H20", "length_ang": 1.082, "bond_order": 0.55}]}, {"point": "the products' complex", "molecules": "SiHOF₄⁻ + SiH₆NO₃⁺ + H₃O⁺ + 2 H₂O", "free_energy_at_25_C_kJ_per_mol": {"ωB97M-V": -50.4, "PBE0-D3(BJ)": -48.7, "r²SCAN-D4": -56.1, "LC-ωPBE-D3(BJ)": -48.2, "ωB97M-V in C-PCM": -46.9}, "energy_without_thermal_terms_by_ωB97M-V_kJ_per_mol": -136.5, "centre": "Si6", "centre's_charge": 2.06, "centre's_neighbours": [{"atoms": "Si6–N5", "group": "NH₃(Si), which leaves", "length_ang": 5.222, "bond_order": 0, "charge": -0.81, "hydrogen_bonds_accepted": 0}, {"atoms": "Si6–F7", "group": "F", "length_ang": 1.709, "bond_order": 0.49, "charge": -0.61, "hydrogen_bonds_accepted": 1}, {"atoms": "Si6–F8", "group": "F", "length_ang": 1.679, "bond_order": 0.54, "charge": -0.64, "hydrogen_bonds_accepted": 0}, {"atoms": "Si6–F9", "group": "F", "length_ang": 1.627, "bond_order": 0.61, "charge": -0.6, "hydrogen_bonds_accepted": 0}, {"atoms": "Si6–F10", "group": "F", "length_ang": 1.627, "bond_order": 0.61, "charge": -0.6, "hydrogen_bonds_accepted": 0}, {"atoms": "Si6–O13", "group": "OH", "length_ang": 1.683, "bond_order": 0.65, "charge": -0.85, "hydrogen_bonds_accepted": 2}]}], "barrier": {"at_25_C_kJ_per_mol": {"ωB97M-V": 38.6, "PBE0-D3(BJ)": 38.7, "r²SCAN-D4": 33.7, "LC-ωPBE-D3(BJ)": 42.5, "ωB97M-V in C-PCM": 45.6}, "range_over_the_methods_kJ_per_mol": 11.9, "that_range_as_percent_of_ωB97M-V's_barrier": 31, "by_ωB97M-V_it_runs": "from intermediate 3 to saddle 4", "its_parts_by_ωB97M-V_kJ_per_mol": {"energy_in_a_vacuum": -3.8, "the_continuum": 59.8, "zero_point_energy": -14.2, "thermal_enthalpy": 0.2, "minus_T_times_entropy": -3.3}, "the_same_rise_by_the_structures'_B3LYP-D4_kJ_per_mol": 29.8, "the_same_rise_in_repeats_kJ_per_mol": {"ωB97M-V/def2-QZVPPD": 37.8, "ωB97M-V by Psi4": 37.5}}, "rates": [{"celsius": 25, "barrier_by_ωB97M-V_kJ_per_mol": 38.6, "log10_of_the_rate_per_second_with_1_mol_per_L_of_etchant_with_its_parts_together": {"ωB97M-V": 6.0, "PBE0-D3(BJ)": 6.0, "r²SCAN-D4": 6.9, "LC-ωPBE-D3(BJ)": 5.3, "ωB97M-V in C-PCM": 4.8}}, {"celsius": 80, "barrier_by_ωB97M-V_kJ_per_mol": 47.2, "log10_of_the_rate_per_second_with_1_mol_per_L_of_etchant_with_its_parts_together": {"ωB97M-V": 5.9, "PBE0-D3(BJ)": 5.4, "r²SCAN-D4": 6.2, "LC-ωPBE-D3(BJ)": 4.9, "ωB97M-V in C-PCM": 4.4}}], "net_reaction": {"about": "That bond's reaction with the neutral reagent, between separate molecules in the continuum with no explicit water, each at 1 mol/L but for water, which is pure. Against eight measured equilibria, ωB97M-V's net reactions are 28 kJ/mol (109%) too favourable for the four in which HF replaces a borate's OH, and 6 (47%) off on average for the rest. Against the NBS tables (Wagman et al., J. Phys. Chem. Ref. Data 11, Suppl. 2, 1982), ωB97M-V in SMD hydrates a lone HF 14 kJ/mol (43%) too weakly, and a water 4 kJ/mol (16%) too strongly, which by itself makes the side with HF too high.", "smiles": "F + O[Si](O)(O)N[Si](F)(F)F >> F[Si](F)(F)F + N[Si](O)(O)O", "free_energy_at_25_C_kJ_per_mol": {"ωB97M-V": -43.1, "PBE0-D3(BJ)": -40.6, "r²SCAN-D4": -48.9, "LC-ωPBE-D3(BJ)": -37.7, "CCSD(T)": -46.7, "ωB97M-V in C-PCM": -44.3}, "energy_without_thermal_terms_by_ωB97M-V_kJ_per_mol": -34.6}, "starts_in_the_search": 9276, "series": ["SiF₃ bound to N, in which what changes is the group that leaves", "MF₃–NHM(OH)₃, in which what changes is the element M", "SiF₃–NHSi(OH)₃ with each etchant"], "structures_ang": {"the separate cluster": ["O -2.214 -0.856 0.028", "Si -0.691 -0.526 0.511", "O -0.773 -0.375 2.138", "O 0.440 -1.610 0.039", "N -0.177 0.887 -0.328", "Si 1.222 1.124 -1.213", "F 1.352 0.213 -2.513", "F 2.561 0.841 -0.400", "F 1.304 2.630 -1.719", "H -2.801 -1.369 0.605", "H 0.039 -0.198 2.639", "H 0.555 -2.449 0.509", "H -0.816 1.686 -0.296"], "the reactants' complex": ["O -0.197 1.165 -0.723", "Si -0.570 1.907 0.698", "O -0.241 3.502 0.740", "O -2.167 1.701 0.920", "N 0.437 1.229 1.929", "Si 1.048 -0.314 2.117", "F 2.543 -0.521 1.608", "F 1.082 -0.760 3.643", "F 0.179 -1.376 1.315", "F 0.025 -2.751 -1.817", "O -3.173 -0.847 0.423", "O 2.235 -2.022 -1.391", "O -1.592 -0.802 -1.631", "O 2.322 0.684 -1.434", "H 0.754 1.057 -1.005", "H -0.824 4.125 0.281", "H -2.570 0.810 0.799", "H 0.656 1.873 2.695", "H -2.972 -1.508 1.106", "H 1.030 -2.417 -1.606", "H -2.249 -0.946 -0.870", "H -4.127 -0.921 0.256", "H 2.290 -1.028 -1.389", "H 2.533 -2.314 -0.514", "H -0.978 -1.603 -1.695", "H -1.022 -0.007 -1.337", "H 2.972 1.052 -0.813", "H 2.574 1.033 -2.305"], "saddle 1": ["O -1.246 -3.513 0.321", "Si -1.019 -1.901 0.347", "O -2.039 -1.120 1.373", "O -1.238 -1.417 -1.218", "N 0.511 -1.315 0.837", "Si 2.027 -1.416 0.108", "F 3.267 -1.939 0.962", "F 2.521 -0.307 -0.941", "F 1.827 -2.651 -0.921", "F 2.398 0.392 1.518", "O -1.239 1.215 -1.570", "O 1.182 2.082 -1.786", "O 1.062 2.239 0.944", "O -1.607 1.642 0.963", "H -1.185 -4.029 1.139", "H -2.972 -1.381 1.423", "H -1.843 -1.908 -1.798", "H 0.481 -0.732 1.674", "H 1.744 1.293 1.254", "H -0.288 1.542 -1.743", "H -1.226 0.207 -1.558", "H -1.465 1.491 -0.614", "H 1.398 2.763 -2.443", "H 1.828 1.364 -1.906", "H 1.159 2.344 -0.036", "H 0.104 2.021 1.081", "H -2.260 2.278 1.298", "H -1.881 0.756 1.291"], "intermediate 1": ["O -1.226 -3.467 0.405", "Si -1.017 -1.849 0.388", "O -2.112 -1.031 1.312", "O -1.351 -1.394 -1.175", "N 0.468 -1.249 0.956", "Si 2.019 -1.273 0.215", "F 3.264 -2.148 0.792", "F 2.443 -0.354 -1.090", "F 1.557 -2.513 -0.832", "F 2.516 0.061 1.224", "O -1.334 1.210 -1.569", "O 1.140 2.003 -1.686", "O 1.011 2.194 0.906", "O -1.541 1.677 1.009", "H -0.869 -3.982 1.145", "H -3.054 -1.247 1.241", "H -0.993 -1.923 -1.906", "H 0.379 -0.631 1.762", "H 1.582 1.412 1.158", "H -0.379 1.512 -1.743", "H -1.333 0.196 -1.527", "H -1.538 1.517 -0.627", "H 1.455 2.683 -2.304", "H 1.747 1.240 -1.756", "H 1.102 2.276 -0.102", "H 0.032 1.960 1.072", "H -2.126 2.334 1.421", "H -1.844 0.788 1.311"], "saddle 2": ["O 1.858 -2.398 -1.162", "Si 1.475 -1.701 0.255", "O 0.092 -2.388 0.807", "O 2.722 -1.884 1.286", "N 0.997 -0.015 0.044", "Si 2.193 1.269 -0.330", "F 1.152 2.420 0.374", "F 3.205 0.124 -1.041", "F 2.098 2.071 -1.743", "F 3.356 1.678 0.725", "O -0.853 0.172 -1.677", "O -2.321 -1.365 0.009", "O -2.480 0.812 1.293", "O -1.481 2.470 -0.361", "H 2.609 -2.034 -1.657", "H 0.105 -3.288 1.169", "H 2.673 -1.519 2.183", "H 0.409 0.282 0.834", "H -1.551 -1.883 0.349", "H -1.205 1.074 -1.472", "H -1.539 -0.449 -1.321", "H 0.064 0.054 -0.900", "H -3.396 1.034 1.541", "H -3.084 -1.964 -0.030", "H -2.478 -0.103 0.798", "H -2.125 1.538 0.646", "H -0.564 2.682 -0.082", "H -1.930 3.312 -0.540"], "intermediate 2": ["O 1.583 -1.034 0.667", "Si 1.318 -0.717 -0.917", "O 1.579 0.842 -1.202", "O 2.147 -1.671 -1.935", "N -0.383 -1.111 -1.330", "Si -1.357 -2.529 -0.426", "F -0.031 -3.453 -0.575", "F -2.178 -3.740 0.347", "F -2.438 -2.469 -1.632", "F -1.545 -1.518 0.826", "O 0.075 0.126 2.706", "O -1.974 1.275 -0.801", "O -0.774 2.095 1.367", "O 1.550 2.937 0.509", "H 1.779 -1.940 0.953", "H 1.592 1.567 -0.528", "H 3.111 -1.592 -2.009", "H -0.960 -0.251 -1.227", "H -0.631 -0.510 2.903", "H -0.416 -1.319 -2.337", "H -0.488 1.265 1.930", "H 0.649 -0.331 2.050", "H -1.940 1.948 -1.501", "H -2.918 1.079 -0.680", "H -1.267 1.773 0.539", "H 0.090 2.512 1.050", "H 1.595 3.794 0.052", "H 2.232 2.971 1.201"], "saddle 3": ["O 0.589 -1.438 -0.805", "Si -0.849 -1.047 -1.425", "O -1.782 -2.349 -1.169", "O -0.905 -0.674 -3.002", "N -1.519 0.334 -0.472", "Si -1.127 2.171 -0.986", "F -2.286 2.115 -2.111", "F -1.687 2.603 0.475", "F 0.307 1.609 -1.524", "F -0.669 3.724 -1.315", "O 2.646 0.183 -0.392", "O -0.001 -0.366 2.837", "O 0.938 1.416 1.353", "O 0.664 -2.519 1.730", "H 1.362 -0.811 -0.731", "H -2.661 -2.417 -1.569", "H -0.360 0.033 -3.381", "H -2.543 0.251 -0.416", "H 2.954 0.722 -1.139", "H -1.210 0.225 0.503", "H 1.641 1.044 0.766", "H 0.382 -0.313 3.731", "H 0.422 0.401 2.246", "H 0.651 -2.273 0.774", "H 0.265 -1.293 2.416", "H 1.342 2.160 1.826", "H 3.436 -0.267 -0.051", "H 0.001 -3.221 1.830"], "intermediate 3": ["O 2.450 -0.738 1.310", "Si 1.963 -1.069 -0.199", "O 1.315 0.157 -1.050", "O 3.270 -1.726 -0.899", "N 0.612 -2.251 -0.183", "Si -1.155 -1.769 0.540", "F -0.935 -2.834 1.799", "F -1.815 -2.927 -0.460", "F -2.635 -1.217 1.049", "F -0.351 -0.530 1.447", "O -2.702 1.687 -0.480", "O -0.713 2.036 1.152", "O 1.360 2.715 -0.250", "O -1.252 -0.542 -0.885", "H 1.772 -0.475 1.952", "H 1.448 1.111 -0.805", "H 0.897 -3.087 0.343", "H 0.456 -2.606 -1.137", "H -2.788 2.278 -1.246", "H 3.313 -1.838 -1.861", "H -3.585 1.644 -0.075", "H -0.542 1.074 1.355", "H -0.381 -0.121 -1.117", "H 0.093 2.369 0.621", "H 1.199 3.381 -0.940", "H 2.123 3.038 0.258", "H -1.901 0.206 -0.769", "H -1.516 2.031 0.528"], "saddle 4": ["O -0.800 0.518 0.653", "Si -0.295 -0.980 0.189", "O -0.717 -1.323 -1.373", "O -1.137 -1.941 1.223", "N 1.394 -1.048 0.174", "Si 2.509 1.654 -0.659", "F 3.036 3.157 -0.977", "F 4.002 0.965 -0.364", "F 0.868 1.987 -0.892", "F 2.219 1.655 0.962", "O 2.451 0.827 -2.153", "O -3.051 -1.153 3.032", "O -2.746 1.158 2.220", "O 0.499 -0.095 -3.324", "H -0.329 1.257 0.213", "H -1.625 -1.599 -1.577", "H -0.978 -2.898 1.208", "H 1.861 -1.737 -0.414", "H 1.912 -0.898 1.037", "H 1.351 0.345 -2.822", "H 3.251 0.327 -2.378", "H -2.952 0.185 2.637", "H -2.358 -1.569 2.462", "H -2.754 -1.275 3.948", "H -1.990 0.989 1.558", "H -3.526 1.453 1.714", "H -0.058 0.620 -3.681", "H -0.039 -0.581 -2.618"], "the products' complex": ["O -3.553 0.636 0.149", "Si -1.953 0.786 0.243", "O -1.158 0.002 -0.929", "O -1.604 2.346 0.409", "N -1.417 -0.038 1.788", "Si 1.897 2.242 -1.542", "F 0.958 2.724 -0.198", "F 2.825 1.755 -2.853", "F 3.200 2.921 -0.842", "F 0.978 3.182 -2.500", "O -0.896 -2.764 -0.856", "O 1.386 -0.414 1.329", "O 1.443 0.656 -1.212", "O 0.921 -2.872 0.847", "H -3.991 -0.221 0.031", "H -0.200 0.220 -1.091", "H -0.684 2.638 0.210", "H -1.783 -0.997 1.876", "H 2.132 -0.188 1.906", "H -0.375 -0.122 1.816", "H 1.841 -0.002 -1.806", "H 1.154 -1.893 1.084", "H -1.060 -1.805 -1.006", "H 0.576 -3.303 1.650", "H 1.548 0.025 0.461", "H -0.623 -3.127 -1.714", "H 0.147 -2.855 0.115", "H -1.709 0.467 2.635"]}, "run_times": ["search by a learned potential (OrbMol-v2) plus a model of solvation (28 atoms): 689 s on 32 vCPUs (AMD EPYC).", "convergence of saddles, with the descents to their ends, by B3LYP-D4 in C-PCM water, in PySCF, 4 runs (28 atoms): 672 to 993 s each on 16 vCPUs (AMD EPYC).", "relaxation of the lowest candidates by B3LYP-D4 in C-PCM water, in PySCF, 5 runs (28 atoms): 423 to 574 s each on 16 vCPUs (AMD EPYC, Intel Xeon).", "vibrations by B3LYP-D4 in C-PCM water, in PySCF, 9 runs (28 atoms): 503 to 855 s each on 32 vCPUs (AMD EPYC).", "search by a learned potential (OrbMol-v2) plus a model of solvation, 2 runs (13 to 15 atoms): 114 to 392 s each on 16 vCPUs (AMD EPYC).", "relaxation of the lowest candidates by B3LYP-D4 in C-PCM water, in PySCF, 5 runs (2 to 15 atoms): 12 to 199 s each on 4 vCPUs (AMD EPYC, Intel Xeon).", "vibrations by B3LYP-D4 in C-PCM water, in PySCF (13 atoms): 171 s on 16 vCPUs (AMD EPYC).", "vibrations by B3LYP-D4 in C-PCM water, in PySCF, 4 runs (2 to 15 atoms): 7 to 311 s each on 4 vCPUs (AMD EPYC).", "search by a learned potential (OrbMol-v2) plus a model of solvation, 3 runs (2 to 10 atoms): 11 to 237 s each on 4 vCPUs (AMD EPYC, Intel Xeon).", "def2-TZVPD single points in PySCF, in four functionals in SMD water, and in ωB97M-V also in C-PCM and a vacuum, 9 runs (28 atoms): 578 to 902 s each on 8 vCPUs (AMD EPYC, Intel Xeon).", "ωB97M-V/def2-QZVPPD single point in SMD water, in PySCF, 9 runs (28 atoms): 294 to 553 s each on 16 vCPUs (AMD EPYC, Intel Xeon).", "def2-TZVPD single points in PySCF, in four functionals in SMD water, and in ωB97M-V also in C-PCM and a vacuum, 5 runs (2 to 15 atoms): 11 to 250 s each on 4 vCPUs (AMD EPYC, Intel Xeon).", "ωB97M-V/def2-QZVPPD single point in SMD water, in PySCF, 2 runs (13 to 15 atoms): 108 to 182 s each on 4 vCPUs (AMD EPYC)."]}